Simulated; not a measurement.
{"formula": "NaOsO4", "space_group": "I4_1/a", "property": "effective masses", "method": {"name": "r²SCAN without spin–orbit coupling or phonons, as the bare bands' conductivity masses, averaged over each edge's carriers at 300 K", "program": "The DFT code and BoltzTraP2 26.3.1"}, "notes": ["A carrier's mass is the harmonic mean over directions.", "The distance to the next band is the least at one k-point, among the states within 0.1 eV of the edge.", "Spin–orbit coupling on its heavy atoms can change the masses markedly.", "The moments are held in their order, which a real crystal may have lost at 300 K. Another order, even of nearly the same energy, can halve or double a heavy mass.", "Values are capped at 50 mₑ. A heavier mass is only rough, and the interpolation's noise can make it far too light.", "Coordinates of k are in the reciprocal axes of the conventional cell.", "The remaining notes are on the crystal's structure and ground state.", "r²SCAN can choose the wrong magnetic order, or give one to a crystal that really has none."], "caution": "Some of these results are doubtful; see the notes after them.", "values": {"electron_mass_mₑ": 3.9, "electron_masses_by_direction_mₑ": {"in the ab plane": 3.2, "along c": 6.8}, "electron_density_of_states_mass_mₑ": 3.9, "effective_density_of_conduction_states_at_300_K_per_cm3": 2e+20, "conduction_bottom_at": "Γ", "distance_to_the_next_conduction_band_of_its_spin_eV": 0.3, "hole_mass_mₑ": 7.7, "hole_masses_by_direction_mₑ": {"in the ab plane": 5.1, "along c": "over 50"}, "hole_density_of_states_mass_mₑ": 11, "effective_density_of_valence_states_at_300_K_per_cm3": 8.9e+20, "valence_top_at": "zone-boundary point k = (0.5, 0.5, 0)", "distance_to_the_next_valence_band_of_its_spin_eV": 2.81}, "structure": {"origin_choice": 2, "cell": {"a": 5.262, "c": 11.786}, "sites": [["Na", "4a", 0, 0.25, 0.125], ["Os", "4b", 0, 0.25, 0.625], ["O", "16f", 0.1545, 0.01, 0.7001]], "relaxed_in": "r²SCAN", "starting_structure": "a calculated one, made by putting other elements into a structure from the Materials Project or the Crystallography Open Database and relaxing it with the learned potential PET-OMat"}, "ground_state": {"method": "r²SCAN", "program": "dft", "energy_above_hull_meV_per_atom": 0, "magnetic_order": "antiferromagnetic"}, "notes_on_the_results": {"notes": ["Holes, whose edge lies at the zone-boundary point k = (0.5, 0.5, 0): 5.14 mₑ in the ab plane and 690 along c, with a harmonic mean of 7.69. Their density-of-states mass, with all bands and valleys, is 10.8 mₑ. At the edge's own wavevector, the next band of its spin lies 3.05 eV lower. Among the states within 0.1 eV of the edge, that vertical distance falls to about 2.81 eV.", "The gap of these bands, 0.40 eV, is well under HSE06's, 1.65, but HSE06 can overstate the gaps of such compounds, so either may be the nearer.", "The real crystal may be a metal, without these band edges.", "The remaining notes are on the crystal's structure and ground state.", "In r²SCAN, a gap as narrow as this crystal's is often half the real one, or less."], "on_the_method": {"known_error": "We have no test on magnets or on bands as narrow as its electrons' and holes', whose masses depend strongly on the functional, and whose real carriers often hop as small polarons."}}, "run_times": {"this_property": ["r²SCAN single point with band energies, 4 runs (12 atoms, 245 k-points, spin-polarised): from 21 s (bands at 67 k-points) to 69 s (bands at 320 k-points) on 16 vCPUs, summing to 2.5 min.", "BoltzTraP2, band interpolation and Boltzmann transport (12 atoms, 8 bands, 320 irreducible k-points): 7 s on 4 vCPUs (AMD EPYC).", "Together these used 40 vCPU-minutes."]}}